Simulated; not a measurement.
{"material": "amorphous Ti₅₀Hf₃₀La₂₀ oxide", "nominal_atomic_percent": {"Hf": 10.34, "La": 6.9, "O": 65.52, "Ti": 17.24}, "how_its_cells_were_made": "The learned potential PET-MAD-S 1.6 cooled 6 melts of about 98 atoms (starting temperature 4000 to 4400 K) at 88 to 96 K/ps, with its pressure corrected to DFT's, to 45% of their starting temperature, and then to 300 K in a few ps. VASP, in r²SCAN+rVV10 without spin, then relaxed each glass's atoms and volume at 0 K. Springs kept the hot anions from pairing. So fast a quench leaves more disorder than a real glass has, and the composition may really crystallise or unmix.", "cell": "Number 6 of 6. One cell's values scatter about the glass's.", "atoms_in_the_cell": {"Hf": 10, "La": 6, "O": 63, "Ti": 17}, "structure": {"method": "A learned potential's quench, last relaxed in r²SCAN+rVV10 by our DFT code.", "cubic_cell_side_angstrom": 10.592, "positions_angstrom": {"Hf": [[1.02, 0.92, 4.23], [4.13, 9.94, 4.61], [0.57, 8.21, 4.01], [5.51, 1.49, 10.36], [3.71, 4.23, 8.46], [6.98, 5.24, 6.09], [2.48, 9.79, 1.69], [2.92, 4.17, 5.21], [9.22, 7.09, 8.1], [5.66, 2.04, 6.22]], "La": [[1.03, 4.28, 2.21], [5.06, 4.82, 1.1], [10.31, 10.28, 8.84], [7.49, 2.89, 3.39], [1.74, 6.88, 10.07], [7.5, 7.08, 3.13]], "O": [[7.85, 3.54, 7.03], [7.55, 1.85, 10.47], [0.03, 3.21, 7.17], [3.48, 3.53, 3.24], [5.72, 10.1, 10.37], [3.63, 0.49, 8.97], [8.33, 8.88, 9.12], [6.13, 7.31, 10.41], [8.01, 8.8, 1.42], [4.42, 5.76, 9.61], [0.72, 2.54, 10.5], [6.74, 4.28, 9.79], [8.85, 1.46, 8.13], [2.08, 2.12, 5.43], [10.2, 6.38, 3.62], [5.21, 1.32, 4.13], [10.58, 5.59, 8.51], [8.28, 6.23, 9.63], [5.66, 2.47, 1.68], [5.55, 8.89, 8.03], [6.0, 1.94, 8.32], [8.19, 9.0, 6.48], [0.78, 2.12, 2.76], [9.92, 0.59, 5.47], [2.15, 2.53, 8.46], [4.26, 0.51, 6.34], [2.93, 0.59, 3.26], [10.32, 5.69, 0.78], [9.26, 3.6, 9.65], [2.79, 5.41, 6.93], [2.05, 4.68, 9.6], [7.52, 1.35, 5.66], [1.06, 7.42, 5.85], [5.9, 3.73, 5.1], [1.09, 4.52, 4.67], [9.57, 0.34, 0.59], [9.11, 5.95, 6.36], [1.54, 0.05, 10.59], [9.5, 3.17, 4.77], [6.36, 6.92, 5.2], [3.32, 8.69, 0.12], [0.46, 10.01, 2.68], [9.22, 3.35, 1.67], [6.33, 9.6, 4.91], [5.26, 6.51, 2.65], [3.19, 6.19, 4.52], [1.76, 7.92, 2.38], [4.23, 8.3, 5.8], [3.93, 3.07, 6.73], [7.45, 5.24, 1.66], [8.24, 0.6, 3.15], [1.42, 0.15, 7.29], [7.1, 6.86, 7.57], [5.52, 4.96, 7.54], [0.19, 8.13, 8.8], [8.04, 5.05, 4.28], [1.98, 9.59, 4.75], [9.17, 8.9, 3.92], [2.97, 8.04, 8.13], [2.93, 5.78, 1.62], [3.68, 1.0, 1.0], [4.07, 8.91, 2.84], [4.07, 2.96, 10.1]], "Ti": [[7.07, 8.81, 10.37], [6.28, 8.34, 6.41], [8.72, 5.03, 0.37], [2.67, 1.3, 7.08], [4.19, 1.93, 2.76], [3.56, 6.99, 2.9], [9.31, 2.24, 6.34], [2.44, 1.57, 10.15], [4.07, 9.24, 9.1], [7.66, 2.76, 8.72], [6.27, 5.94, 9.04], [2.75, 7.24, 6.4], [0.48, 3.9, 8.83], [9.47, 2.17, 0.39], [9.18, 10.06, 2.19], [9.88, 5.11, 4.94], [8.18, 10.2, 5.11]]}}, "density": {"method": "The volume that VASP's r²SCAN+rVV10 gave after the learned potential's quench.", "known_error": "It was 4% from the measured density (root mean square) in 45 oxide glasses and dense films.", "g_per_cm3": 6.2}, "thermal_conductivity": {"method": "Calculated by the harmonic theory of Allen and Feldman, in r²SCAN+rVV10 without spin, by our plane-wave PAW DFT code. That relaxed the cell's atoms again at its volume, to 0.003 eV/Å, and found its force constants by perturbation theory, at 500 eV and Γ. They were interpolated to 4×4×4 wavevectors, with the long-ranged forces of the Born charges. A mode's diffusivity sums its couplings to the others by the heat flux, and we gave that sum's delta function a Gaussian's standard deviation of 1.2 meV, which is four spacings of the lower half of the modes. The modes have Bose–Einstein statistics, and the structure is frozen at every temperature. Anharmonicity, the long free paths of sound waves, any electrons' heat and a film's interfaces are left out.", "known_error": "It usually reads low, and it failed its check on films. For about 55 bulk oxide glasses at room temperature, it gave a median 0.8 of the measured value, and 0.65 to 1.1 for eight in ten. About a quarter of those were measured as diffusivities, which we multiplied by our own heat capacities. For 19 oxide and nitride films the median was 0.8 too, but that range was 0.5 to 1.6, and it predicted the changes between one laboratory's films no better than assuming none. In–Zn and In–Ga–Zn oxides read 0.45 to 0.75, and no oxide of Hf or Zr could be checked. Other temperatures are nearly unchecked, and the cold values can be much lower still, as Si₃N₄'s was at 100 K.", "at_300_k_w_per_m_k": 0.89, "along_x_y_and_z_at_300_k_w_per_m_k": [0.866, 0.893, 0.909], "by_temperature_w_per_m_k": {"100 K": 0.396, "150 K": 0.574, "200 K": 0.713, "250 K": 0.815, "300 K": 0.89, "400 K": 0.984, "500 K": 1.04, "600 K": 1.07}}, "dielectric_response": {"method": "Perturbation theory in r²SCAN+rVV10 by our DFT code, on a shifted 2×2×2 mesh, with the ions' part from the harmonic modes at Γ. One soft mode can dominate that part in a cell.", "known_error": "These weren't themselves checked against measurements. In 356 oxide cells both constants were a median 2% above those of a method in VASP, whose static constant erred by about 25% against measured oxides. That one was 1.6 to 1.8 times too high for five of nine films with much La or Zr, and only 0.4 to 0.6 of the four highest measured constants, those of Nb₂O₅, SrTa₂O₆, LaLuO₃ and a bismuth borate.", "electronic_dielectric_constant": 4.83, "static_dielectric_constant": 23.4, "mean_born_charges_e": {"Hf": 5.25, "La": 4.48, "O": -2.54, "Ti": 4.76}}, "run_times": ["r²SCAN+rVV10 relaxation, perturbation theory with a field and Allen–Feldman sums in our DFT code (96 atoms): 608 s on 16 vCPUs (AMD EPYC)."]}